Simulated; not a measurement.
{"formula": "GdCoC2", "space_group": "Amm2", "property": "Mössbauer parameters", "of": {"nucleus": "155Gd"}, "method": {"name": "r²SCAN", "program": "dft", "known_error": "In our tests its isomer shifts missed 17 measured ones by 0.02 mm/s on average, of a range of 0.7."}, "notes": ["The parameters are for atoms at rest. Velocities are for the γ ray of 86.5 keV. The coupling is eQVzz, for the ground level's tabulated quadrupole moment Q of +1270 mb (Stone, IAEA, INDC(NDS)-0833, 2021).", "The isomer shift is against a source in SmPd₃, from the density at the nucleus by a straight line that is fitted to the measured shifts of 17 sites. Thirteen of those sites are in closely related silicides, and none is in an oxide. In our tests on three metals, Vzz was 0.4 to 1.6 times the measured one.", "Spin–orbit coupling is left out, which can move the gradients at and beside Gd. In our tests it moved some heavy elements' by next to nothing, and Bi's in Bi₂Se₃ by over half.", "The gradients are those of the magnetic state, whose order, uneven filling of the orbitals or slight distortion can give a site a gradient or an asymmetry that the structure's symmetry forbids.", "The remaining notes are on the crystal's structure and ground state.", "The crystal lies 14 meV per atom above another structure of this formula, one built by analogy with a form of SmCoC₂, in space group Cc.", "A real form can lie above another if it is made at high pressure or temperature. DFT can also misrank two forms, as r²SCAN puts rutile above anatase, and hcp Co above bcc.", "r²SCAN puts the magnetic metals Cr, Fe and Co too low in energy beside many of their compounds, so one that has been made can seem unstable, most of all where that element is among its competing phases.", "r²SCAN can choose the wrong magnetic order in a metal."], "caution": "The crystal's structure or ground state is in some doubt; see the notes after the results.", "values": {"sites": {"Gd": {"isomer_shift_mm_per_s": 0.52, "quadrupole_coupling_mm_per_s": -2.76, "Vzz_1e21_V_per_m2": -6.26, "asymmetry": 0.6, "Vzz_axis": "along a"}}}, "structure": {"cell": {"a": 3.645, "b": 4.481, "c": 5.994}, "sites": [["Gd", "2a", 0, 0, 0], ["Co", "2b", 0.5, 0, 0.3851], ["C", "4e", 0.5, 0.1534, 0.6924]], "relaxed_in": "r²SCAN", "starting_structure": "a calculated one from the Materials Project"}, "ground_state": {"method": "r²SCAN", "program": "dft", "energy_above_hull_meV_per_atom": 14, "magnetic_order": "ferromagnetic", "kind_of_order_is_decided_in_this_method": false}, "notes_on_the_results": {"notes": ["No hyperfine field is given, since in our tests at Eu and Gd its contact part was 3 to 8 times the whole measured field.", "The remaining notes are on the crystal's structure and ground state.", "The magnetic order is undecided, since the lowest states are too close to rank with confidence."]}, "run_times": {"this_property": ["r²SCAN single point with electric field gradients, 2 runs (4 atoms, spin-polarised): 89 s (7,776 k-points) and 3.3 min (20,000 k-points) on 16 vCPUs (AMD EPYC)."]}}